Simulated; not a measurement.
{"formula": "FeNi2Cu", "space_group": "I4/mmm", "property": "magnetic ground state among collinear orders", "method": {"name": "r²SCAN", "program": "dft", "known_error": "On metals of V to Ni other than oxides and halides in our tests, it told rightly whether a magnet has a net moment or is an antiferromagnet in 82 of 96, made strong magnets' net moments 14% too large on average, and gave moments to 13 of 22 that have no magnetic order. Its competing phases and elements may have used any of our builds. Put on one zero, their energies agreed within 0.13 meV per atom in nine of ten, but about one magnetic run in fifty ended in another state."}, "notes": ["The moments are spins alone, and a site's is that within a sphere whose radius is about 0.4 of its atom's shortest bond.", "Moments that are too large can reverse the polarisation's sign, as they do in iron.", "r²SCAN puts the magnetic metals Cr, Fe and Co too low in energy beside many of their compounds, so one that has been made can seem unstable, most of all where that element is among its competing phases.", "In our tests r²SCAN made most magnetic metals' net moments too large, a few by over half. A weak moment can be several times too large, and even a large one may not be real."], "caution": "Some of these results are doubtful; see the notes after them.", "values": {"magnetic_order": "ferromagnetic", "kind_of_order_is_decided_in_this_method": true, "net_moment_μB_per_formula_unit": 4.23, "magnetisation_T": 1.11, "site_moments_μB": {"Fe": 3.12, "Ni": 0.66, "Cu": 0.04}, "spin_polarisation_at_fermi_level_percent": -43, "list_of_orders": [{"order": "parallel spins", "energy_meV_per_magnetic_atom": 0}, {"order": "spins opposed in none of the Fe–Fe pairs at 3.62 Å and half at 4.23 Å", "energy_meV_per_magnetic_atom": 54}, {"order": "spins opposed in half of the Fe–Fe pairs at 3.62 Å and 1/4 at 4.23 Å", "energy_meV_per_magnetic_atom": 70}, {"order": "spins opposed in none of the Fe–Fe pairs at 3.62 Å and all at 4.23 Å", "energy_meV_per_magnetic_atom": 89}, {"order": "spins opposed in all of the Fe–Fe pairs at 3.62 Å and half at 4.23 Å", "energy_meV_per_magnetic_atom": 115}]}, "structure": {"cell": {"a": 3.621, "c": 6.747}, "sites": [["Fe", "2a", 0, 0, 0], ["Ni", "4d", 0, 0.5, 0.25], ["Cu", "2b", 0, 0, 0.5]], "relaxed_in": "r²SCAN", "starting_structure": "a calculated one from the Alexandria database"}, "ground_state": {"method": "r²SCAN", "program": "dft", "energy_above_hull_meV_per_atom": 39}, "notes_on_the_results": {"notes": ["By their coarse meshes of k-points, the list's energies can be several meV off.", "The polarisation is averaged over about 0.1 eV, and is negative since it favours the minority spin.", "This is the lowest state found from ten collinear starts. The list's distances and energies, per Fe or Ni atom, are from rougher runs with fewer k-points, on the structure relaxed from parallel spins. With the two compared states relaxed and with the full k-points, the best other state of short period (spins opposed in none of the pairs at 3.62 Å and all at 4.23 Å) lies 87 meV per Fe or Ni atom higher. An order that turns over less often, as with two layers up and two down, or unevenly, as with one spin in four, lies closer to parallel spins, at +54 meV per Fe or Ni atom in the rougher runs, but isn't counted as the best other state. At least one more order whose period is longer than the shortest in its direction lies closer too, and isn't counted either. The list leaves out further states, from +93 up."]}}